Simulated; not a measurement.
{"formula": "MgCr4Se8", "space_group": "F-43m", "property": "magnetocrystalline anisotropy and orbital moments", "method": {"name": "r²SCAN with spin–orbit coupling, by second variation with a local stand-in for r²SCAN's exchange–correlation kernel in the spins' response", "program": "dft", "known_error": "We haven't tested its orbital moments against measurements."}, "notes": ["Orbital moments are means over a site's atoms, within atomic spheres, in second variation, and positive where parallel to the atom's spin.", "The finest k-mesh has 125 points, with 159 empty bands and a smearing of 0.1 eV.", "An element's sites are numbered as they come in the structure.", "The remaining notes are on the crystal's structure and ground state.", "Without a U, r²SCAN can turn an insulating sulfide or selenide with moments into a metal, as r²SCAN did GaV₄S₈ in our tests, though most such metals had no gap in HSE06 either.", "r²SCAN can give a metal moments that are too large, or that the real one lacks, and can choose the wrong order."], "structure": {"cell": {"a": 10.46}, "sites": [["Mg", "4a", 0, 0, 0], ["Cr", "16e", 0.3815, 0.3815, 0.3815], ["Se", "16e", 0.1378, 0.1378, 0.1378], ["Se", "16e", 0.6205, 0.6205, 0.6205]], "relaxed_in": "r²SCAN", "starting_structure": "a calculated one from the Alexandria database"}, "values": {"anisotropy_constant_MJ_per_m3": null, "spin_magnetisation_T": 0.41, "orbital_moments_μB": {"spins along a": {"Cr": -0.013, "Se1": 0.009, "Se2": 0.013}}}, "ground_state": {"method": "r²SCAN", "program": "dft", "energy_above_hull_meV_per_atom": 46, "magnetic_order": "ferromagnetic"}, "notes_on_the_results": {"notes": ["Spin–orbit coupling is added to the collinear state by second variation. In r²SCAN the spin moments within atomic spheres are Cr 2.82, Se1 −0.19, Se2 −0.24 μB.", "The crystal and its order are cubic, so to second order in the coupling no direction is favoured. The fourth-order constant that is left isn't calculated. In a metal it is usually some hundredths of a MJ/m³, but can be much more where an atom has a large orbital moment."]}, "run_times": {"this_property": ["r²SCAN single point with force-theorem magnetic anisotropy (13 atoms, 5×5×5 k-mesh, spin-polarised): 1.9 min on 4 vCPUs (AMD EPYC)."]}}